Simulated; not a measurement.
{"formula": "Ag2PtF8", "space_group": "C2/m", "property": "dielectric response", "method": {"name": "r²SCAN finite displacements for the vibrations and the Born charges, by forces and Berry phases, and HSE06 perturbation theory for the electronic permittivity, at 0 K, in its magnetic order and averaged over that order's domains", "program": "dft", "known_error": "In our tests of this method on magnetic insulators in which HSE06 gave a value, most of them with a U, the electronic permittivity was typically 5% from the measured one (12 crystals, whose mean errors reached 10%), and the static one typically 7% (15, many measured at room temperature, whose mean errors reached 21%), but no tested crystal had a moment on a 4d or 5d metal."}, "notes": ["Perturbation theory here doesn't take r²SCAN with spin, so the electronic permittivity is HSE06's, on the same structure.", "The indices and the reflectance, at normal incidence, hold well below the gap and above the vibrations, and the polarisability is by Clausius and Mossotti's relation. A single permittivity is a mean over directions, and the single index and the reflectance follow from the mean electronic permittivity. The principal indices are listed lowest first, and the birefringence is their spread.", "Tensors have x along a and y in the plane of a and b, and a Born tensor is that of the atom at its site's listed position, with a row for each direction of the field. An element's sites are numbered in the structure's order.", "The listed frequencies are harmonic, at Γ and transverse, with each degenerate set given once. Stability away from Γ wasn't calculated.", "The values leave out spin–orbit coupling.", "The remaining notes are on the crystal's structure and ground state.", "r²SCAN can choose the wrong magnetic order, or give one to a crystal that really has none."], "caution": "Some of these results are doubtful; see the notes after them.", "values": {"static_permittivity": 6.76, "electronic_permittivity": 3.42, "ionic_permittivity": 3.34, "refractive_index": 1.85, "principal_refractive_indices": [1.695, 1.791, 2.046], "birefringence": 0.352, "reflectance_below_the_gap": 0.089, "electronic_polarisability_Å3_per_formula_unit": 16.1, "static_permittivity_tensor": [[6.56, 0, 1.04], [0, 6.0, 0], [1.04, 0, 7.74]], "electronic_permittivity_tensor": [[4.12, 0, 0.28], [0, 3.21, 0], [0.28, 0, 2.94]], "born_charges_e": [{"site": "Ag", "mean": 2.54, "tensor": [[3.18, 0, 0.28], [0, 2.36, 0], [0.57, 0, 2.09]]}, {"site": "Pt", "mean": 2.37, "tensor": [[2.07, 0, 0.84], [0, 2.01, 0], [-0.73, 0, 3.01]]}, {"site": "F1", "mean": -0.96, "tensor": [[-1.87, 0, -0.97], [0, -0.26, 0], [-0.63, 0, -0.74]]}, {"site": "F2", "mean": -1.02, "tensor": [[-1.11, 0, -0.23], [0, -0.56, 0], [-0.45, 0, -1.4]]}, {"site": "F3", "mean": -0.87, "tensor": [[-0.62, -0.18, 0.25], [-0.84, -1.27, 0.67], [0.44, 0.45, -0.73]]}], "infrared_active_frequencies_cm-1": [43, 120, 132, 170, 221, 230, 239, 259, 279, 297, 365, 411, 539, 554, 565], "permittivity_that_each_adds": [0.91, 0.13, 0.41, 0.59, 0.0, 0.01, 0.57, 0.01, 0.0, 0.03, 0.01, 0.16, 0.11, 0.2, 0.21], "other_optical_frequencies_cm-1": [63, 94, 101, 113, 139, 161, 173, 206, 239, 296, 337, 413, 551, 569, 586], "highest_polar_longitudinal_frequency_cm-1": 613}, "structure": {"cell": {"a": 9.075, "b": 7.23, "c": 4.634, "beta": 83.16}, "sites": [["Ag", "4i", 0.3592, 0, 0.2701], ["Pt", "2a", 0, 0, 0], ["F", "4i", 0.126, 0, 0.3096], ["F", "4i", 0.415, 0, 0.754], ["F", "8j", 0.132, 0.1856, 0.809]], "relaxed_in": "r²SCAN", "starting_structure": "a calculated one from the Alexandria database"}, "ground_state": {"method": "r²SCAN", "program": "dft", "energy_above_hull_meV_per_atom": 42, "magnetic_order": "antiferromagnetic"}, "notes_on_the_results": {"notes": ["Of the 3.34 that the ions add to the mean permittivity, 0.91 comes from the vibration at 43 cm⁻¹ (kinetic energy 46% Ag, 29% Pt and 25% F), 0.59 from that at 170 cm⁻¹ (56% F and 40% Ag) and 0.57 from that at 239 cm⁻¹ (85% F and 13% Ag). The polar vibrations' mean frequency, weighted by what each adds and taken over inverse squares, is 77 cm⁻¹.", "The lowest optical vibration's kinetic energy is 46% Ag, 29% Pt and 25% F, and the highest one's 99% F.", "Where the gap without exact exchange is narrow or closed, as it is here, HSE06's electronic permittivity can be far off.", "Whether it has a gap depends on its magnetic state, since it is a metal in at least one other that was tried.", "The structure's symmetry forbids piezoelectricity.", "A comparison in PBEsol, with a U of 5 eV on Ag, on the crystal relaxed again, gave no result. In PBEsol+U the crystal has no gap, so it screens a steady field completely. That relaxation, and any run in PBEsol with phonons or Berry phases, count in this record's times, but not in its values.", "The remaining notes are on the crystal's structure and ground state.", "Without a U, the gap in r²SCAN of a compound with moments on an open d shell can be several times too narrow."]}, "run_times": {"this_property": ["r²SCAN finite-difference Γ-point phonons with their ground state (22 atoms, 144 k-points, spin-polarised): 25 min on 16 vCPUs (Intel Xeon).", "r²SCAN single point with Berry-phase polarisation, 34 runs (22 atoms, 224 k-points, spin-polarised): 36 s to 3.5 min each on 16 vCPUs, summing to 60 min.", "HSE06 single point (22 atoms, 30 k-points, spin-polarised): 52 s on 16 vCPUs (Intel Xeon).", "HSE06 DFPT permittivity and Born charges with their ground state (22 atoms, 30 k-points, further k-points of its own for the field's response, spin-polarised): 6.6 min on 32 vCPUs (AMD EPYC).", "PBEsol+U single point, 4 runs (22 atoms, spin-polarised): from 10 s (18 k-points, light settings) to 17 s (32 k-points) on 4 vCPUs (AMD EPYC), summing to 48 s.", "PBEsol+U single point (22 atoms, 324 k-points, spin-polarised): 59 s on 16 vCPUs (AMD EPYC).", "PBEsol+U search for the lowest filling of the orbitals, 2 runs (22 atoms, 8 k-points, spin-polarised, light settings): 7 to 9 s each on 4 vCPUs (AMD EPYC).", "PBEsol+U relaxation, 2 runs (22 atoms, spin-polarised): 18 s (140 k-points, 2 steps) and 27 s (64 k-points, 9 steps) on 16 vCPUs (AMD EPYC).", "PBEsol+U single point with band energies, 2 runs (22 atoms, 324 k-points, spin-polarised): 38 s (bands at 45 k-points) and 67 s (bands at 355 k-points) on 16 vCPUs (AMD EPYC).", "Together these used 27 vCPU-hours."]}}